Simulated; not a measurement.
{"formula": "RbPb2NpBr8", "space_group": "P2/m", "property": "Mössbauer parameters", "of": {"nucleus": "237Np"}, "method": {"name": "r²SCAN", "program": "dft", "known_error": "In our tests its isomer shifts missed 6 measured ones by 6 mm/s on average, of a range of 92."}, "notes": ["The parameters are for atoms at rest. They are calculated with harder PAW data than usual. Velocities are for the γ ray of 59.54 keV. They are calculated without the U, on the structure and in the magnetic order that r²SCAN+U gave. The coupling is eQVzz, for the ground level's tabulated quadrupole moment Q of +3886 mb (Stone, IAEA, INDC(NDS)-0833, 2021).", "The isomer shift is against NpAl₂, from the density at the nucleus by a straight line that is fitted to the measured shifts of 6 sites. So few sites, of which only one is in a metal, make the known error itself unsure. The one of Np(VI) was missed by 16 mm/s when it was left out of the fit. We haven't compared this nucleus's calculated couplings with measured ones.", "Spin–orbit coupling is left out, which can move the gradients at and beside Pb and Np. In our tests it moved some heavy elements' by next to nothing, and Bi's in Bi₂Se₃ by over half.", "The gradients are those of the magnetic state, whose order, uneven filling of the orbitals or slight distortion can give a site a gradient or an asymmetry that the structure's symmetry forbids.", "The remaining notes are on the crystal's structure and ground state.", "The ground state's moments on neptunium are the spins alone, without the orbital moments that spin–orbit coupling brings. The real moments on neptunium, and their order, may be quite different, or they may vanish.", "With spin–orbit coupling a gap in r²SCAN+U is usually too narrow, so it needn't be nearer the real one than the gap without.", "r²SCAN+U can choose the wrong magnetic order, or give one to a crystal that really has none."], "caution": "The crystal's structure or ground state is in some doubt; see the notes after the results.", "structure": {"cell": {"a": 6.989, "b": 9.327, "c": 7.187, "beta": 90.82}, "sites": [["Rb", "1a", 0, 0, 0], ["Pb", "2l", 0.5, 0.2472, 0.5], ["Np", "1b", 0, 0.5, 0], ["Br", "2m", 0.2646, 0, 0.6176], ["Br", "2n", 0.2421, 0.5, 0.6673], ["Br", "4o", 0.2543, 0.2818, 0.1502]], "relaxed_in": "r²SCAN+U (U = 1 eV on Np)", "starting_structure": "a calculated one from the Alexandria database"}, "values": {"sites": {"Np": {"isomer_shift_mm_per_s": 30, "quadrupole_coupling_mm_per_s": null}}}, "ground_state": {"method": "r²SCAN+U", "program": "dft", "energy_above_hull_meV_per_atom": 52, "magnetic_order": "ferromagnetic", "kind_of_order_is_decided_in_this_method": false}, "notes_on_the_results": {"notes": ["At Np the calculation gives a quadrupole coupling eQVzz of −24.08 mm/s, from Vzz = −12.3 at 48° to its shortest bond (to Br) and η = 0.48, with Vzz in 10²¹ V/m².", "No quadrupole coupling is given as a value, since the f shell may be partly filled, and this calculation can't be relied on for which of its orbitals are filled.", "No hyperfine field is given, since at Np it usually comes mostly from the 5f electrons' orbital moment, which needs spin–orbit coupling.", "The remaining notes are on the crystal's structure and ground state.", "The magnetic order is undecided, since the lowest states are too close to rank with confidence.", "The gap depends on the order: in r²SCAN+U and on the same k-points, another state, with opposed spins and no net moment, has a gap that is 0.06 eV wider.", "The electrons with a U may settle in several states, and this is the lowest that a search found in this cell."]}, "run_times": {"this_property": ["r²SCAN single point (12 atoms, 24 k-points, spin-polarised): 81 s on 4 vCPUs (Intel Xeon).", "r²SCAN single point (12 atoms, 96 k-points, spin-polarised): 50 s on 16 vCPUs (Intel Xeon).", "r²SCAN single point with electric field gradients (12 atoms, 96 k-points, spin-polarised, 800 eV cutoff): 1.8 min on 16 vCPUs (Intel Xeon).", "Together these used 48 vCPU-minutes."]}}